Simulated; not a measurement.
{"formula": "Rb2Li2SiO4", "space_group": "P-1", "property": "lattice thermal conductivity", "of": {"temperature_K": 600}, "method": {"name": "the phonons' Boltzmann equation with three-phonon, four-phonon and isotope scattering, and wave-like tunnelling between branches, on forces from r²SCAN", "program": "The DFT code, phono3py 4.13 and FourPhonon 1.3, with our own scripts for the force constants", "known_error": "In our tests near 300 K, some in PBEsol, crystals that were too anharmonic for this method or had imaginary modes came out at 0.3 to 4 times the measured value."}, "notes": ["The crystal is taken as perfectly ordered, and any mixing of its elements on one kind of site, as in a solid solution, would usually lower the conductivity, and greatly if their masses differ widely.", "An element's sites are numbered in the order in which the structure lists them.", "Wavevectors q are in the reciprocal axes of the conventional cell.", "The remaining notes are on the crystal's structure and ground state.", "The gap in r²SCAN is typically 20 to 30% too narrow, by our tests."], "caution": "Some of these results are doubtful; see the notes after them.", "structure": {"cell": {"a": 5.458, "b": 5.634, "c": 8.672, "alpha": 83.65, "beta": 74.92, "gamma": 85.94}, "sites": [["Rb", "2i", 0.025, 0.1521, 0.2651], ["Rb", "2i", 0.2911, 0.7256, 0.0205], ["Li", "2i", 0.1971, 0.593, 0.4197], ["Li", "2i", 0.4287, 0.1857, 0.4387], ["Si", "2i", 0.3535, 0.3137, 0.72], ["O", "2i", 0.1398, 0.3581, 0.6128], ["O", "2i", 0.2298, 0.2057, 0.9023], ["O", "2i", 0.4196, 0.8663, 0.3807], ["O", "2i", 0.4994, 0.5598, 0.7191]], "relaxed_in": "r²SCAN", "starting_structure": "a calculated one from the Materials Project"}, "values": {"conductivity_W_per_m_K": null}, "ground_state": {"method": "r²SCAN", "program": "dft", "energy_above_hull_meV_per_atom": 0, "magnetic_order": "none"}, "notes_on_the_results": {"notes": ["The conductivity isn't settled, since at 600 K the calculated widths of its phonons are on average 8.7% of their frequencies, and we trust this perturbation theory only up to 8%. The fitted force constants give no imaginary phonon.", "The solution itself came to 0.96 W/(m K), as a mean over directions. That and the figures below may be far off, and count as no values. In our tests, crystals that were too anharmonic mostly came out at 0.4 to 0.9 times their measured conductivities, but CuI at 4 times. The force constants were fitted to the forces in 142 randomly displaced supercells, with Born charges found by perturbation theory with r²SCAN.", "By direction, the solution came to 1.05 W/(m K) along a, 1.02 along b and 0.82 along c, and its principal values are 0.79, 1.01 and 1.08. The lowest lies 13° from the normal to a and b.", "The heat capacity is 2.66 MJ/(m³ K). In displacements as large as classical thermal motion's, the cubic forces are 25% of the harmonic ones. The strongest bonds set that figure, which says little of a loosely held atom. Over all the modes, most of which carry little heat, the phonons' widths are on average 8.7% of their frequencies. Four-phonon collisions make 22% of the scattering of those that carry the heat.", "Half of the heat is carried by phonons below 47 cm⁻¹, and nine tenths below 548, in a spectrum that reaches 990 and whose widest gap runs from 644 to 803. Half is carried by free paths of over 4.2 nm, in modes that hold 0.54% of the heat capacity. Half is carried by phonons that are faster than 2.5 km/s, and half by those that live longer than 1.9 ps. These medians follow whichever modes still carry the heat, so more scattering can raise them.", "By frequency, in steps of 100 cm⁻¹ from zero, the shares of the heat are 68, 12, 4, 2, 3, 3, 0, 0, 3 and 5%. By branch, counted from the lowest at each wavevector, the first 6 carry 17, 20, 22, 2, 1 and 1%, and the other 48 together 38%.", "These are the 8 modes with the largest shares of the heat on this mesh of 405 wavevectors, each with its number of equivalent wavevectors, its frequency, speed and lifetime, and their joint share: branch 3 at q = (0, 1/9, 0), ×2, 35 cm⁻¹, 4.8 km/s, 7.6 ps, 4.6%; branch 3 at q = (1/9, 0, 0), ×2, 37 cm⁻¹, 5.0 km/s, 5.9 ps, 4.2%; branch 3 at q = (1/9, 0, 1/5), ×2, 50 cm⁻¹, 4.9 km/s, 4.1 ps, 3.1%; branch 2 at q = (0, 0, 1/5), ×2, 24 cm⁻¹, 3.0 km/s, 8.3 ps, 2.4%; branch 1 at q = (1/9, 0, 0), ×2, 15 cm⁻¹, 2.8 km/s, 9.9 ps, 2.2%; branch 2 at q = (0, 1/9, 0), ×2, 19 cm⁻¹, 3.0 km/s, 8.0 ps, 1.9%; branch 3 at q = (0, 0, 1/5), ×2, 32 cm⁻¹, 4.0 km/s, 3.4 ps, 1.8%; branch 1 at q = (0, 1/9, 0), ×2, 16 cm⁻¹, 2.7 km/s, 9.4 ps, 1.8%. The modes nearest Γ also stand for the longer waves that the mesh misses, so their shares, and those of the lowest frequencies, depend on the mesh. The four-phonon rates are sampled at random, so the lifetime and share of a mode that is scattered mostly that way can be far off.", "It would be 18% higher without four-phonon scattering, the same with one isotope of each element, and the same by relaxation times, which treat every collision as resisting the flow. Tunnelling between modes gives 48% of it, or 0.46 W/(m K), which is left out of the shares of the heat above. Our own correction for the longest sound waves, which phono3py's mesh samples poorly, gives 8% of the conductivity. In grains of 100 nm, whose walls scatter every phonon, it is 0.91 W/(m K), or 95% as much. That includes 0.46 W/(m K) of tunnelling, which was calculated again with the walls' scattering added to the modes' widths. Of the heat in those grains, tunnelling aside, half is carried below 50 cm⁻¹ and nine tenths below 582, and the lowest three branches carry 54%. With tunnelling, the conductivity within such a grain is 1.00 W/(m K) along a, 0.97 along b and 0.78 along c. Tunnelling isn't calculated again for the mean values without four-phonon scattering and with one isotope of each element, but is held at 0.46 W/(m K).", "By the fitted force constants, the lowest optical mode at Γ is 62 cm⁻¹, with 98% of its kinetic energy on Rb (94% on Rb1); and the lowest mode of the waves that double the cell, at q = (1/2, 1/2, 0), is 34 cm⁻¹, with 78% of its kinetic energy on Rb (67% on Rb2 and 11% on Rb1) and 18% on O (12% on O2). Under 40 cm⁻¹ the fit can be off by tens of cm⁻¹, and can hide a weak instability. A mode can be low because its atoms are heavy, so these shares needn't show which atom is held most loosely.", "At 600 K its phonons are strongly damped. Heat then also shifts their frequencies, which is left out, and can change the value by a third or more.", "A separate calculation of its harmonic spectrum, by frozen waves, found no imaginary mode at its own wavevectors."]}, "run_times": {"this_property": ["Drawing of randomly displaced supercells: 3 s on 4 vCPUs (Intel Xeon).", "r²SCAN single point, 65 runs: from 7 s (54 atoms, 4 k-points) to 84 s (90 atoms, 4 k-points) on 4 vCPUs, summing to 22 min.", "r²SCAN single point, 81 runs: from 6 s (72 atoms, 4 k-points) to 19 s (90 atoms, 6 k-points) on 16 vCPUs, summing to 16 min.", "r²SCAN DFPT permittivity and Born charges with their ground state (18 atoms, 36 k-points, further k-points of its own for the field's response): 27 s on 16 vCPUs (Intel Xeon).", "phono3py and FourPhonon, phonon Boltzmann transport with three-phonon scattering and randomly sampled four-phonon processes, after a fit of force constants to given forces (18 atoms, 405 three-phonon q-points): 12 min on 16 vCPUs (AMD EPYC).", "Together these used 9.0 vCPU-hours."]}}